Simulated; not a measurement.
{"formula": "Au2TeS", "space_group": "Cm", "property": "lattice thermal conductivity", "of": {"temperature_K": 300}, "method": {"name": "the phonons' Boltzmann equation with three-phonon, four-phonon and isotope scattering but none by electrons, and wave-like tunnelling between branches, on forces from r²SCAN+rVV10", "program": "The DFT code, phono3py 4.13 and FourPhonon 1.3, with our own scripts for the force constants", "known_error": "In our test of r²SCAN+rVV10 near 300 K on 14 crystals of layers or chains, and none of molecules, it was typically a factor of 1.4 from the measured value, and mostly too high. None of those was a metal or a magnet, or held hydrogen."}, "notes": ["Te and S are ordered here on sites with like surroundings, over which a real sample may mix them at random. The conductivity is the ordered model's. Scattering by disorder is left out, so the disordered alloy's may be several times lower, above all where it mixes unlike masses.", "The conductivity is a mean over directions, for the perfect lattice as it is at 0 K, whether or not that survives to this temperature.", "The force constants were fitted to the forces in 250 randomly displaced supercells, without the long-range forces of Born charges, which need a gap.", "Across weak bonds the value is the least sure: in three layered crystals, other random supercells moved it by 11 to 24%, and the ratio of the best direction to the worst by up to 37%.", "The strongest bonds set the cubic forces' share, which says little of a loosely held atom.", "The carriers' medians are weighted by the heat that each mode carries, and that of the free path needn't be the product of the other two. These medians follow whichever modes still carry the heat, so more scattering can raise them.", "The carriers' speed along a direction is only its part that way, and the figures that name no direction are of the mean.", "Branches are counted from the lowest at each wavevector.", "The phonons' mesh has 3,762 wavevectors, and a listed mode's share of the heat is that of all its equivalent wavevectors together. The modes nearest Γ also stand for the longer waves that the mesh misses, so their shares, and those of the lowest frequencies, depend on the mesh. The four-phonon rates are sampled at random, so the lifetime and share of a mode that is scattered mostly that way can be far off.", "The grains' walls are taken to scatter every phonon. The values by axis within one grain include tunnelling.", "An element's sites are numbered in the order in which the structure lists them.", "The heat capacity and the diffusivity too are the vibrations' alone.", "The supercells' electrons are smeared by 0.2 eV, which weakens any anomaly that comes from the Fermi surface.", "Wavevectors q are in the reciprocal axes of the conventional cell.", "The values leave out spin–orbit coupling."], "caution": "The crystal's structure or ground state is in some doubt; see the notes after the results.", "values": {"conductivity_W_per_m_K": 5.3, "conductivity_by_axis_W_per_m_K": {"a": 1.9, "b": 9.3, "c": 4.9}, "principal_conductivities_W_per_m_K": [1.6, 4.9, 9.3], "isotopically_pure_conductivity_W_per_m_K": 5.3, "conductivity_in_100_nm_grains_W_per_m_K": 3.7, "conductivity_by_axis_within_one_100_nm_grain_W_per_m_K": {"a": 1.4, "b": 6.5, "c": 3.5}, "frequency_below_which_heat_is_carried_in_100_nm_grains_cm-1": {"50%": 40, "90%": 83}, "percent_of_heat_by_the_lowest_three_branches_in_100_nm_grains": 63, "lattice_thermal_diffusivity_mm2_per_s": 3.2, "isochoric_heat_capacity_MJ_per_m3_K": 1.63, "heat_carriers": {"median_free_path_nm": 30, "median_speed_km_per_s": 1.3, "median_lifetime_ps": 23, "percent_of_heat_capacity_that_carries_half_the_heat": 5.2}, "heat_carriers_along_the_best_direction": {"median_speed_km_per_s": 1.3, "median_lifetime_ps": 21, "percent_of_heat_capacity_that_carries_half_the_heat": 3.2}, "heat_carriers_along_the_worst_direction": {"median_speed_km_per_s": 0.66, "median_lifetime_ps": 25, "percent_of_heat_capacity_that_carries_half_the_heat": 1.6}, "frequency_below_which_heat_is_carried_cm-1": {"50%": 35, "90%": 79}, "percent_of_heat_by_frequency_cm-1": {"0 to 10": 4, "10 to 20": 15, "20 to 30": 20, "30 to 40": 19, "40 to 50": 7, "50 to 60": 10, "60 to 70": 8, "70 to 80": 6, "80 to 90": 5, "over 90": 4}, "percent_of_heat_by_branch": {"1": 22, "2": 25, "3": 23, "4": 7, "5": 13, "6": 8, "7 to 12": 2}, "modes_that_carry_the_most_heat": [{"branch": 3, "at": "q = (0, 1/19, 0)", "equivalent_wavevectors": 2, "frequency_cm-1": 15, "speed_km_per_s": 3.1, "lifetime_ps": 140, "percent_of_heat": 1.2}, {"branch": 3, "at": "q = (1/9, 1/19, 0)", "equivalent_wavevectors": 4, "frequency_cm-1": 17, "speed_km_per_s": 2.9, "lifetime_ps": 71, "percent_of_heat": 0.9}, {"branch": 3, "at": "q = (0, 1/19, 1/11)", "equivalent_wavevectors": 4, "frequency_cm-1": 19, "speed_km_per_s": 2.9, "lifetime_ps": 55, "percent_of_heat": 0.7}, {"branch": 3, "at": "q = (0, 0, 1/11)", "equivalent_wavevectors": 2, "frequency_cm-1": 11, "speed_km_per_s": 2.2, "lifetime_ps": 140, "percent_of_heat": 0.7}, {"branch": 2, "at": "q = (0, 1/19, 1/11)", "equivalent_wavevectors": 4, "frequency_cm-1": 11, "speed_km_per_s": 1.7, "lifetime_ps": 140, "percent_of_heat": 0.6}, {"branch": 2, "at": "q = (2/9, 1/19, −1/11)", "equivalent_wavevectors": 4, "frequency_cm-1": 16, "speed_km_per_s": 2.7, "lifetime_ps": 63, "percent_of_heat": 0.6}, {"branch": 3, "at": "q = (1/9, 1/19, −1/11)", "equivalent_wavevectors": 4, "frequency_cm-1": 18, "speed_km_per_s": 2.5, "lifetime_ps": 60, "percent_of_heat": 0.6}, {"branch": 1, "at": "q = (1/9, 0, 0)", "equivalent_wavevectors": 2, "frequency_cm-1": 4, "speed_km_per_s": 1.4, "lifetime_ps": 300, "percent_of_heat": 0.5}], "heat_capacity_weighted_anharmonic_linewidth_percent_of_frequency": 0.88, "cubic_forces_at_classical_thermal_displacements_percent_of_harmonic": 20, "four_phonon_percent_of_heat_carrying_phonons_scattering": 18, "tunnelling_percent_of_conductivity": 0}, "structure": {"cell": {"a": 8.349, "b": 3.752, "c": 6.425, "beta": 106.37}, "sites": [["Au", "2a", 0, 0, 0], ["Au", "2a", 0.5007, 0, 0.5346], ["Te", "2a", 0.6725, 0, 0.2565], ["S", "2a", 0.3514, 0, 0.7906]], "relaxed_in": "r²SCAN+rVV10", "starting_structure": "a calculated one from the Open Quantum Materials Database"}, "ground_state": {"method": "r²SCAN+rVV10", "program": "dft", "energy_above_hull_meV_per_atom": 25, "magnetic_order": "none"}, "notes_on_the_results": {"notes": ["The direction of the lowest principal value lies 2° from the normal to b and c.", "In r²SCAN+rVV10 the crystal has no gap, or one of under 0.1 eV. Heat that electrons carry, which is most of a good metal's, is left out, and so is their scattering of phonons. In our test, InAs, InSb and black phosphorus, whose calculated gaps are under 0.1 eV, came within 13% of their measured conductivities. Cu, TiC and θ-TaN came within 15% of the lattice's part in published calculations that have that scattering, but W was 4 times as high. Al was about 2 to 3.5 times as high as published even without it. TiN, HfN, TaC and NbC, which were checked for their high values, were 4 to 9 times as high as published lattice parts.", "The conductivity would be 32% higher without four-phonon scattering, and 9% lower in the relaxation-time approximation.", "Our own correction for the longest sound waves, which phono3py's mesh samples poorly, gives 4% of the conductivity.", "By the fitted force constants, the lowest optical mode at Γ is 52 cm⁻¹, with 88% of its kinetic energy on Au (56% on Au2 and 32% on Au1); and the lowest mode of the waves that double the cell, at q = (1, 0, 1/2), is 19 cm⁻¹, moving the atoms mostly along b, with 56% of its kinetic energy on Au (56% on Au1) and 36% on Te. Under 40 cm⁻¹ the fit can be off by tens of cm⁻¹, and can hide a weak instability. A mode can be low because its atoms are heavy, so these shares needn't show which atom is held most loosely.", "A separate calculation of its harmonic spectrum, by frozen waves, found no imaginary mode at its own wavevectors.", "The remaining notes are on the crystal's structure and ground state.", "The ground state's bands, in r²SCAN+rVV10, touch or overlap only slightly, and that functional can close a real gap."]}, "run_times": {"this_property": ["Drawing of randomly displaced supercells: 1 s on 4 vCPUs (AMD EPYC).", "r²SCAN+rVV10 single point, 254 runs: from 9 s (16 atoms, 48 k-points) to 48 s (32 atoms, 4×4×4 k-mesh) on 16 vCPUs, summing to 73 min.", "phono3py and FourPhonon, phonon Boltzmann transport with three-phonon scattering and randomly sampled four-phonon processes, after a fit of force constants to given forces (4 atoms, 3,762 three-phonon q-points): 7.5 min on 16 vCPUs (AMD EPYC).", "Together these used 22 vCPU-hours."]}}